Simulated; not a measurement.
{"series": "Ce on Sn in SnO₂", "what_changes": "the dopant's concentration, and with it the shape of its ordered array", "about": "These values are gathered from the members' own records, and the series may have further members that aren't given here. A pair of members is compared in the methods that have both. The methods disagree on it if two put it in opposite orders, each by more than any stated margin, and it's otherwise too close to tell if one is within that margin. Signs are counted likewise. A percentage is null where the mean size is within the margin. Agreement between methods doesn't show that they're right.", "quantities": [{"quantity": "free electrons for each dopant, with holes negative", "methods_and_checks": ["Plane-wave PAW calculations in VASP 6.6.1 (our patched build) of ordered supercells with the undoped lattice, on r²SCAN's structures (with rVV10 in a layered host), with no spin–orbit coupling. Our own script unfolds their bands onto the host's."], "members": [{"member": "2.08% of the Sn sites (5.7×10²⁰ cm⁻³)", "note": "In TASK other states lie between the host's edges, so the cell's own gap is narrower.", "r²SCAN": 0.0, "TASK": 0.0, "LAK": 0.0}, {"member": "3.12% of the Sn sites (8.6×10²⁰ cm⁻³)", "note": "In TASK other states lie between the host's edges, so the cell's own gap is narrower.", "HSE06": 0.0, "r²SCAN": 0.0, "TASK": 0.0, "LAK": 0.0}, {"member": "4.17% of the Sn sites (1.1×10²¹ cm⁻³)", "note": "In TASK other states lie between the host's edges, so the cell's own gap is narrower.", "HSE06": 0.0, "r²SCAN": 0.0, "TASK": 0.0, "LAK": 0.0}, {"member": "6.25% of the Sn sites (1.7×10²¹ cm⁻³)", "note": "In TASK and LAK other states lie between the host's edges, so the cell's own gap is narrower.", "HSE06": 0.0, "r²SCAN": 0.0, "TASK": 0.0, "LAK": 0.0}], "agreement": {"margin": 0.15, "all methods": {"on_each_member's_sign": {"agree": 0, "disagree": 0, "too_close_to_tell": 4}, "on_each_pair's_order": {"agree": 0, "disagree": 0, "too_close_to_tell": 6}}, "TASK against r²SCAN": {"on_each_member's_sign": {"agree": 0, "disagree": 0, "too_close_to_tell": 4}, "on_each_pair's_order": {"agree": 0, "disagree": 0, "too_close_to_tell": 6}, "mean_difference": 0.0, "mean_absolute_difference_as_percent_of_the_mean_size": null, "mean_absolute_difference_in_changes_between_members_as_percent_of_their_mean_size": null}, "LAK against r²SCAN": {"on_each_member's_sign": {"agree": 0, "disagree": 0, "too_close_to_tell": 4}, "on_each_pair's_order": {"agree": 0, "disagree": 0, "too_close_to_tell": 6}, "mean_difference": 0.0, "mean_absolute_difference_as_percent_of_the_mean_size": null, "mean_absolute_difference_in_changes_between_members_as_percent_of_their_mean_size": null}, "HSE06 against r²SCAN": {"on_each_member's_sign": {"agree": 0, "disagree": 0, "too_close_to_tell": 3}, "on_each_pair's_order": {"agree": 0, "disagree": 0, "too_close_to_tell": 3}, "mean_difference": 0.0, "mean_absolute_difference_as_percent_of_the_mean_size": null, "mean_absolute_difference_in_changes_between_members_as_percent_of_their_mean_size": null}}}, {"quantity": "the gap between the cell's own filled and empty bands, at the undoped lattice, in eV", "methods_and_checks": ["Plane-wave PAW calculations in VASP 6.6.1 (our patched build) of ordered supercells with the undoped lattice, on r²SCAN's structures (with rVV10 in a layered host), with no spin–orbit coupling. Our own script unfolds their bands onto the host's. It's over the k-points that were run, and counts the dopant's own bands. It's negative where they overlap, and isn't given where the carriers are clearly free or a band is partly filled."], "members": [{"member": "2.08% of the Sn sites (5.7×10²⁰ cm⁻³)", "note": "In TASK other states lie between the host's edges, so the cell's own gap is narrower.", "r²SCAN": 1.916, "TASK": 2.663, "LAK": 2.31}, {"member": "3.12% of the Sn sites (8.6×10²⁰ cm⁻³)", "note": "In TASK other states lie between the host's edges, so the cell's own gap is narrower.", "HSE06": 3.015, "r²SCAN": 1.98, "TASK": 2.675, "LAK": 2.379}, {"member": "4.17% of the Sn sites (1.1×10²¹ cm⁻³)", "note": "In TASK other states lie between the host's edges, so the cell's own gap is narrower.", "HSE06": 3.083, "r²SCAN": 2.05, "TASK": 2.675, "LAK": 2.451}, {"member": "6.25% of the Sn sites (1.7×10²¹ cm⁻³)", "note": "In TASK and LAK other states lie between the host's edges, so the cell's own gap is narrower.", "HSE06": 3.204, "r²SCAN": 2.175, "TASK": 2.728, "LAK": 2.512}], "agreement": {"margin": 0.01, "all methods": {"on_each_member's_sign": {"agree": 4, "disagree": 0}, "on_each_pair's_order": {"agree": 5, "disagree": 0, "too_close_to_tell": 1}}, "TASK against r²SCAN": {"on_each_member's_sign": {"agree": 4, "disagree": 0}, "on_each_pair's_order": {"agree": 5, "disagree": 0, "too_close_to_tell": 1}, "mean_difference": 0.655, "mean_absolute_difference_as_percent_of_the_mean_size": 32.3, "mean_absolute_difference_in_changes_between_members_as_percent_of_their_mean_size": 77.0}, "LAK against r²SCAN": {"on_each_member's_sign": {"agree": 4, "disagree": 0}, "on_each_pair's_order": {"agree": 6, "disagree": 0}, "mean_difference": 0.383, "mean_absolute_difference_as_percent_of_the_mean_size": 18.9, "mean_absolute_difference_in_changes_between_members_as_percent_of_their_mean_size": 23.3}, "HSE06 against r²SCAN": {"on_each_member's_sign": {"agree": 3, "disagree": 0}, "on_each_pair's_order": {"agree": 3, "disagree": 0}, "mean_difference": 1.03, "mean_absolute_difference_as_percent_of_the_mean_size": 49.9, "mean_absolute_difference_in_changes_between_members_as_percent_of_their_mean_size": 3.1}}}, {"quantity": "the change in the gap between the host's band edges, at the undoped lattice, in eV", "methods_and_checks": ["Plane-wave PAW calculations in VASP 6.6.1 (our patched build) of ordered supercells with the undoped lattice, on r²SCAN's structures (with rVV10 in a layered host), with no spin–orbit coupling. Our own script unfolds their bands onto the host's. None of these functionals has the carriers' dynamical screening, which narrows a real doped crystal's gap, and only the hybrid has part of their exchange. The gap's narrowing by carriers missed our check: for Si in β-Ga₂O₃ and Zn in GaAs, HSE06 gave only about 12% of that inferred from measurements, and the meta-GGAs about 5%. For 11 isovalent dopants in tetrahedral hosts and In₂O₃, HSE06's change of gap, with the lattice free, always had the measured sign, and a median error of 0.02 eV, or 18% (15 to 34% in the meta-GGAs). It missed our check on the differences between one host's dopants. The array's shape matters. For 147 dopants in two shapes of cell, scaled to one concentration, r²SCAN's change of gap differed by a median of 0.012 eV (28% of it), and for one in ten by over 0.04 eV, or more than its own size. The edges are the host's own, at Γ and at Γ, and each is the mean of any states that the dopant splits, at one k-point of the cell. Its own states, a split-off one or another valley may lie further into the gap."], "members": [{"member": "2.08% of the Sn sites (5.7×10²⁰ cm⁻³)", "note": "In TASK other states lie between the host's edges, so the cell's own gap is narrower.", "r²SCAN": 0.129, "TASK": 0.128, "LAK": 0.125}, {"member": "3.12% of the Sn sites (8.6×10²⁰ cm⁻³)", "note": "In TASK other states lie between the host's edges, so the cell's own gap is narrower.", "HSE06": 0.188, "r²SCAN": 0.194, "TASK": 0.193, "LAK": 0.188}, {"member": "4.17% of the Sn sites (1.1×10²¹ cm⁻³)", "note": "In TASK other states lie between the host's edges, so the cell's own gap is narrower.", "HSE06": 0.255, "r²SCAN": 0.262, "TASK": 0.262, "LAK": 0.254}, {"member": "6.25% of the Sn sites (1.7×10²¹ cm⁻³)", "note": "In TASK and LAK other states lie between the host's edges, so the cell's own gap is narrower.", "HSE06": 0.378, "r²SCAN": 0.387, "TASK": 0.386, "LAK": 0.376}], "agreement": {"margin": 0.01, "all methods": {"on_each_member's_sign": {"agree": 4, "disagree": 0}, "on_each_pair's_order": {"agree": 6, "disagree": 0}}, "TASK against r²SCAN": {"on_each_member's_sign": {"agree": 4, "disagree": 0}, "on_each_pair's_order": {"agree": 6, "disagree": 0}, "mean_difference": -0.00075, "mean_absolute_difference_as_percent_of_the_mean_size": 0.3, "mean_absolute_difference_in_changes_between_members_as_percent_of_their_mean_size": 0.4}, "LAK against r²SCAN": {"on_each_member's_sign": {"agree": 4, "disagree": 0}, "on_each_pair's_order": {"agree": 6, "disagree": 0}, "mean_difference": -0.00725, "mean_absolute_difference_as_percent_of_the_mean_size": 3.0, "mean_absolute_difference_in_changes_between_members_as_percent_of_their_mean_size": 2.7}, "HSE06 against r²SCAN": {"on_each_member's_sign": {"agree": 3, "disagree": 0}, "on_each_pair's_order": {"agree": 3, "disagree": 0}, "mean_difference": -0.00733, "mean_absolute_difference_as_percent_of_the_mean_size": 2.6, "mean_absolute_difference_in_changes_between_members_as_percent_of_their_mean_size": 1.6}}}, {"quantity": "the change in the gap once the lattice is free, in eV", "methods_and_checks": ["Plane-wave PAW calculations in VASP 6.6.1 (our patched build) of ordered supercells with the undoped lattice, on r²SCAN's structures (with rVV10 in a layered host), with no spin–orbit coupling. Our own script unfolds their bands onto the host's. None of these functionals has the carriers' dynamical screening, which narrows a real doped crystal's gap, and only the hybrid has part of their exchange. The gap's narrowing by carriers missed our check: for Si in β-Ga₂O₃ and Zn in GaAs, HSE06 gave only about 12% of that inferred from measurements, and the meta-GGAs about 5%. For 11 isovalent dopants in tetrahedral hosts and In₂O₃, HSE06's change of gap, with the lattice free, always had the measured sign, and a median error of 0.02 eV, or 18% (15 to 34% in the meta-GGAs). It missed our check on the differences between one host's dopants. The array's shape matters. For 147 dopants in two shapes of cell, scaled to one concentration, r²SCAN's change of gap differed by a median of 0.012 eV (28% of it), and for one in ten by over 0.04 eV, or more than its own size. The edges are the host's own, at Γ and at Γ, and each is the mean of any states that the dopant splits, at one k-point of the cell. Its own states, a split-off one or another valley may lie further into the gap. To that is added the undoped host's change of gap, in r²SCAN, under the strain that would free the doped cell."], "members": [{"member": "2.08% of the Sn sites (5.7×10²⁰ cm⁻³)", "note": "In TASK other states lie between the host's edges, so the cell's own gap is narrower.", "r²SCAN": 0.056, "TASK": 0.055, "LAK": 0.052}, {"member": "3.12% of the Sn sites (8.6×10²⁰ cm⁻³)", "note": "In TASK other states lie between the host's edges, so the cell's own gap is narrower.", "HSE06": 0.078, "r²SCAN": 0.084, "TASK": 0.083, "LAK": 0.077}, {"member": "4.17% of the Sn sites (1.1×10²¹ cm⁻³)", "note": "In TASK other states lie between the host's edges, so the cell's own gap is narrower.", "HSE06": 0.107, "r²SCAN": 0.114, "TASK": 0.114, "LAK": 0.106}, {"member": "6.25% of the Sn sites (1.7×10²¹ cm⁻³)", "note": "In TASK and LAK other states lie between the host's edges, so the cell's own gap is narrower.", "HSE06": 0.155, "r²SCAN": 0.164, "TASK": 0.164, "LAK": 0.154}], "agreement": {"margin": 0.01, "all methods": {"on_each_member's_sign": {"agree": 4, "disagree": 0}, "on_each_pair's_order": {"agree": 6, "disagree": 0}}, "TASK against r²SCAN": {"on_each_member's_sign": {"agree": 4, "disagree": 0}, "on_each_pair's_order": {"agree": 6, "disagree": 0}, "mean_difference": -0.0005, "mean_absolute_difference_as_percent_of_the_mean_size": 0.5, "mean_absolute_difference_in_changes_between_members_as_percent_of_their_mean_size": 1.1}, "LAK against r²SCAN": {"on_each_member's_sign": {"agree": 4, "disagree": 0}, "on_each_pair's_order": {"agree": 6, "disagree": 0}, "mean_difference": -0.00725, "mean_absolute_difference_as_percent_of_the_mean_size": 6.9, "mean_absolute_difference_in_changes_between_members_as_percent_of_their_mean_size": 5.4}, "HSE06 against r²SCAN": {"on_each_member's_sign": {"agree": 3, "disagree": 0}, "on_each_pair's_order": {"agree": 3, "disagree": 0}, "mean_difference": -0.00733, "mean_absolute_difference_as_percent_of_the_mean_size": 6.1, "mean_absolute_difference_in_changes_between_members_as_percent_of_their_mean_size": 3.8}}}, {"quantity": "the lattice's mean linear strain over the dopants' density, in Å³", "methods_and_checks": ["r²SCAN in VASP 6.6.1 (our patched build): the stress of an ordered supercell, relaxed at the undoped lattice, over the host's stiffness. Against measured lattices, for 17 dopants in Si, Ge, diamond, GaAs, GaSb and two oxides, the median error in the strain over the dopants' density was 0.25 Å³, or 9%, with every sign right, which passed our check. In those oxides, Nb's in SrTiO₃ was 1% too large, and Sn's in In₂O₃ 37% too small. It has no layered host."], "members": [{"member": "2.08% of the Sn sites (5.7×10²⁰ cm⁻³)", "note": "In TASK other states lie between the host's edges, so the cell's own gap is narrower.", "r²SCAN": 3.55}, {"member": "3.12% of the Sn sites (8.6×10²⁰ cm⁻³)", "note": "In TASK other states lie between the host's edges, so the cell's own gap is narrower.", "r²SCAN": 3.56}, {"member": "4.17% of the Sn sites (1.1×10²¹ cm⁻³)", "note": "In TASK other states lie between the host's edges, so the cell's own gap is narrower.", "r²SCAN": 3.61}, {"member": "6.25% of the Sn sites (1.7×10²¹ cm⁻³)", "note": "In TASK and LAK other states lie between the host's edges, so the cell's own gap is narrower.", "r²SCAN": 3.62}]}]}